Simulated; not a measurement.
{"formula": "AgCuSO4", "space_group": "I-4", "property": "effective masses", "method": {"name": "r²SCAN without spin–orbit coupling or phonons, as the bare bands' conductivity masses, averaged over each edge's carriers at 300 K", "program": "The DFT code and BoltzTraP2 26.3.1"}, "notes": ["A carrier's mass is the harmonic mean over directions.", "The distance to the next band is the least at one k-point, among the states within 0.1 eV of the edge.", "Coordinates of k are in the reciprocal axes of the conventional cell.", "The remaining notes are on the crystal's structure and ground state.", "r²SCAN binds monovalent Cu in oxides too weakly against divalent Cu and the metal, by about 0.1 eV for each Cu atom in our test against measurement. So it makes Cu₂O unstable against CuO and Cu, though the real one is stable.", "r²SCAN puts Cu's and Ag's filled d levels too high, so such a compound's gap is typically 0.8 to 1.5 eV too narrow, and can close."], "caution": "Some of these results are doubtful; see the notes after them.", "values": {"electron_mass_mₑ": 0.56, "electron_masses_by_direction_mₑ": {"in the ab plane": 0.49, "along c": 0.75}, "electron_density_of_states_mass_mₑ": 0.56, "effective_density_of_conduction_states_at_300_K_per_cm3": 1.1e+19, "conduction_bottom_at": "Γ", "distance_to_the_next_conduction_band_eV": 4.24, "hole_mass_mₑ": 3.2, "hole_masses_by_direction_mₑ": {"in the ab plane": 2.4, "along c": 11}, "hole_density_of_states_mass_mₑ": 3.5, "effective_density_of_valence_states_at_300_K_per_cm3": 1.7e+20, "valence_top_at": "zone-boundary point k = (1, 0, 0)", "distance_to_the_next_valence_band_eV": 0.93}, "structure": {"cell": {"a": 5.738, "c": 5.666}, "sites": [["Ag", "2a", 0, 0, 0], ["Cu", "2b", 0, 0, 0.5], ["S", "2c", 0, 0.5, 0.25], ["O", "8g", 0.1252, 0.3265, 0.3989]], "relaxed_in": "r²SCAN", "starting_structure": "a calculated one from the Alexandria database"}, "ground_state": {"method": "r²SCAN", "program": "dft", "energy_above_hull_meV_per_atom": 104, "magnetic_order": "none"}, "notes_on_the_results": {"notes": ["The gap of these bands, 0.51 eV, is well under HSE06's with spin–orbit coupling, 2.12, so their edges may be other states than the real ones, or have other shapes."], "on_the_method": {"known_error": "We have no test on bands as narrow as its holes', whose masses depend strongly on the functional, and whose real carriers often hop as small polarons."}}, "run_times": {"this_property": ["r²SCAN single point with band energies, 6 runs (7 atoms, 256 k-points): from 7 s (bands at 18 k-points) to 26 s (bands at 320 k-points) on 4 vCPUs (AMD EPYC), summing to 92 s.", "BoltzTraP2, band interpolation and Boltzmann transport (7 atoms, 2 bands, 290 irreducible k-points): 27 s on 4 vCPUs (AMD EPYC).", "Together these used 7.9 vCPU-minutes."]}}